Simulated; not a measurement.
{"formula": "NbN", "space_group": "P-6m2", "property": "band gap", "method": {"name": "HSE06, without phonons or spin–orbit coupling", "program": "dft", "known_error": "In our tests HSE06 closed several narrow gaps, of up to 0.3 eV, and an optical one of 0.75 eV. A zero can also be false where the real crystal has a lower symmetry."}, "notes": ["The calculation keeps the crystal's symmetry, so it could miss a gap that needs orbitals or charges to order, or atoms to pair.", "The remaining notes are on the crystal's structure and ground state.", "A real form can lie above another if it is made at high pressure or temperature. DFT can also misrank two forms, as r²SCAN puts rutile above anatase, and hcp Co above bcc."], "values": {"band_gap_eV": 0.0}, "measured": ["Measured on NbN (Fm-3m): band gap 0 eV (a metal, no gap).", "Measured on NbN (δ, cubic, Fm-3m): band gap 0 eV (a metal, no gap).", "Measured on NbN (phase not stated): band gap 0 eV (a metal, no gap)."], "structure": {"cell": {"a": 2.953, "c": 2.877}, "sites": [["Nb", "1a", 0, 0, 0], ["N", "1d", "1/3", "2/3", 0.5]], "relaxed_in": "r²SCAN", "starting_structure": "a calculated one from the Materials Project"}, "ground_state": {"method": "r²SCAN", "program": "dft", "energy_above_hull_meV_per_atom": 6, "band_gap_eV": 0.0, "magnetic_order": "none"}, "notes_on_the_results": {"notes": ["The valence and conduction bands overlap, by at least 0.58 eV.", "The remaining notes are on the crystal's structure and ground state.", "The crystal lies 6 meV per atom above another structure of this formula, one built by analogy with a form of TaN, in space group P-62m."]}, "run_times": {"this_property": ["HSE06 single point with band energies (2 atoms, 810 k-points, bands at 4 k-points): 17 s on 16 vCPUs (Intel Xeon).", "HSE06 single point (2 atoms, 810 k-points): 5 s on 16 vCPUs (AMD EPYC).", "Together these used 5.9 vCPU-minutes."]}}